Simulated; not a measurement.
{"formula": "CoSb2O6", "space_group": "P4_2/mnm", "property": "the elastic constants, and the bulk, shear and Young's moduli, in a hybrid", "method": {"name": "small strains in a hybrid, starting from the crystal as relaxed in HSEsol", "program": "dft", "run_in": "HSEsol", "as_run": ["The DFT code strained the relaxed crystal in HSEsol. Its stresses aren't corrected for its coarse k-mesh, since we make no such correction for a magnetic insulator."], "in_general": "The crystal is strained slightly along each independent direction, in the hybrid that relaxed it and its own magnetic order. Each cell's atoms are relaxed on a coarse k-mesh, and r²SCAN's change of stress on a fine one corrects for that, except in a magnetic or correlated insulator, or where a strain nearly closes r²SCAN's gap. The moduli are Hill's means at 0 K. The DFT code relaxes the crystal and each strained cell's atoms, and gives the stresses. Our own scripts combine them and fit the constants."}, "notes": ["The DFT code strained the relaxed crystal in HSEsol. Its stresses aren't corrected for its coarse k-mesh, since we make no such correction for a magnetic insulator."], "values": {"bulk_modulus_in_GPa": 216, "shear_modulus_in_GPa": 105, "Young's_modulus_in_GPa": 271}, "structure": {"cell": {"a": 4.626, "c": 9.228}, "sites": [["Co", "2a", 0, 0, 0], ["Sb", "4e", 0, 0, 0.3322], ["O", "4f", 0.3103, 0.3103, 0], ["O", "8j", 0.3011, 0.3011, 0.3268]], "relaxed_in": "HSEsol", "starting_structure": "a measured one from the Crystallography Open Database"}, "notes_on_the_results": {"notes": ["Elastic constants in GPa (atoms relaxed under strains of about 1%, x along a and y in the plane of a and b, averaged over magnetic domains): C₁₁ = 276, C₁₂ = 179, C₁₃ = 153, C₃₃ = 454, C₄₄ = 102, C₆₆ = 205.", "A polycrystal, by Hill's mean: bulk modulus 216 GPa, shear modulus 105 GPa, Young's modulus 271 GPa, Poisson's ratio 0.29."]}, "run_times": {"this_calculation": ["HSEsol relaxation in a fixed cell for the elastic constants, 7 runs (36 atoms, 12 k-points, spin-polarised): from 8.3 min (1 step) to 52 min (6 steps) on 16 vCPUs, summing to 4.0 h."]}}